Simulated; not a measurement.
{"formula": "Hf2TiNiPd3As4", "space_group": "Pm", "property": "plasma frequency and Fermi velocity", "method": {"name": "r²SCAN", "program": "The DFT code and BoltzTraP2 26.3.1", "known_error": "In our tests on 28 metals, its plasma frequencies missed the measured ones by 13% in the median and were mostly too high, most of all in the magnets Fe and FeSn, at 1.7 and 2.6 times the measured."}, "notes": ["BoltzTraP2 interpolated the bands from 774 irreducible k-points. The sums over the Fermi surface are at 300 K, without spin–orbit coupling. The plasma frequency is Drude's, unscreened. All electrons are taken to have one mean free path λ, which isn't calculated. Correlations that make electrons heavier are left out."], "caution": "Some of these results are doubtful; see the notes after them.", "values": {"plasma_frequency_eV": 1.02, "rms_fermi_velocity_1e5_m_per_s": 2.3, "resistivity_times_mean_free_path_1e-16_ohm_m2": 123, "lowest_plasma_frequency_eV": 0.73, "highest_plasma_frequency_eV": 1.18, "resistivity_times_mean_free_path_along_best_axis_1e-16_ohm_m2": 94.0, "resistivity_times_mean_free_path_along_worst_axis_1e-16_ohm_m2": 239}, "structure": {"cell": {"a": 6.47, "b": 3.849, "c": 7.542, "beta": 90.18}, "sites": [["Hf", "1a", 0, 0, 0], ["Hf", "1b", 0.4277, 0.5, 0.5038], ["Ti", "1a", 0.508, 0, 0.1267], ["Ni", "1b", 0.3329, 0.5, 0.871], ["Pd", "1a", 0.1193, 0, 0.3803], ["Pd", "1a", 0.5924, 0, 0.7562], ["Pd", "1b", 0.8206, 0.5, 0.2579], ["As", "1a", 0.1972, 0, 0.703], ["As", "1a", 0.712, 0, 0.4397], ["As", "1b", 0.2338, 0.5, 0.173], ["As", "1b", 0.7141, 0.5, 0.9386]], "relaxed_in": "r²SCAN", "starting_structure": "a calculated one from the Open Quantum Materials Database"}, "ground_state": {"method": "r²SCAN", "program": "dft", "energy_above_hull_meV_per_atom": 23, "magnetic_order": "none"}, "notes_on_the_results": {"notes": ["The plasma frequency is 1.18 eV at 24° from a, 1.08 along b and 0.73 at 17° from [101], with a root mean square of 1.02. On their own k-mesh, these sums have 0.13 states per eV and atom at the Fermi level.", "The resistivity times λ is 94.0 × 10⁻¹⁶ Ω m² at 23° from [10−1], 105 along b and 239 at 14° from [101], with a harmonic mean of 123.", "In this method it has few carriers, whose number rests on a slight overlap of the bands, so these figures are only rough."]}, "run_times": {"this_property": ["r²SCAN single point with band energies, 5 runs (11 atoms, 240 k-points): from 20 s (bands at 110 k-points) to 61 s (bands at 774 k-points) on 16 vCPUs (AMD EPYC), summing to 3.2 min.", "BoltzTraP2, band interpolation and Boltzmann transport, 3 runs (11 atoms, 4 bands): from 2 s (110 irreducible k-points) to 4 s (774 irreducible k-points) on 4 vCPUs (AMD EPYC), summing to 9 s.", "Together these used 53 vCPU-minutes."]}}